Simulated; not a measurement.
{"formula": "Ba2ZrS4", "space_group": "I4/mmm", "property": "the gap's shift by zero-point motion and by warming, and its slope", "method": {"name": "the gap with temperature, starting from the crystal as relaxed in r²SCAN+rVV10", "program": "VASP 6.6.1; our DFT code; the learned potential PET-OMAD; the learned potential PET-MAD", "settings": {"functional": "r2SCAN"}, "run_in": "r²SCAN", "in_general": "Second-order perturbation theory (Allen, Heine and Cardona, non-adiabatic) shifts the ground state's band edges by PBEsol's or r²SCAN's harmonic phonons, corrected for long polar waves. Thermal expansion comes from a learned potential, which relaxes the crystal itself, and its effect from the ground state's method. Anharmonicity, spin–orbit coupling and excitons are omitted. PBE's zero-point shifts mostly lie within 25% of measured ones (Miglio and others, 2020), and slopes are usually too gentle. A run that names no functional takes r²SCAN where the tool allows that for the crystal, and otherwise PBEsol. In our tests on 15 crystals, r²SCAN's zero-point shifts were 40% over measured ones at the median. PBEsol's shifts are ABINIT's or Quantum ESPRESSO 7.5's, with our own pseudopotentials. r²SCAN's are VASP's, from displaced supercells. Our scripts join the sums and work out α, the expansion, supercells' force constants and, outside ABINIT, the longest waves."}, "structure": {"cell": {"a": 4.959, "c": 15.761}, "sites": [["Ba", "4e", 0, 0, 0.3582], ["Zr", "2a", 0, 0, 0], ["S", "4c", 0, 0.5, 0], ["S", "4e", 0, 0, 0.1636]], "relaxed_in": "r²SCAN+rVV10", "starting_structure": "a calculated one from the Materials Project"}, "values": {"zero-point_shift_of_the_gap_with_r²SCAN's_phonons_in_meV": null, "shift_of_the_gap_at_300_K_from_the_static_crystal's_with_r²SCAN's_phonons_in_meV": null, "change_of_the_gap_with_temperature_near_300_K_with_r²SCAN's_phonons_in_meV/K": null, "change_of_the_gap_with_temperature_near_300_K_at_a_fixed_lattice_with_r²SCAN's_phonons_in_meV/K": null, "zero-point_shift_of_the_gap_at_a_fixed_lattice_with_r²SCAN's_phonons_in_meV": null, "shift_of_the_gap_at_300_K_at_a_fixed_lattice_with_r²SCAN's_phonons_in_meV": null, "band_gap_at_300_K_with_r²SCAN's_phonons_in_eV": null, "Fröhlich_coupling_α_of_the_more_strongly_coupled_carrier_with_r²SCAN's_phonons": null}, "notes_on_the_results": {"notes": ["The gap with temperature, by the non-adiabatic theory of Allen, Heine and Cardona in VASP, with r²SCAN's electrons and harmonic phonons in the ground state's own cell: no result. In r²SCAN it has an imaginary phonon, of 4i meV, away from Γ, so there are no harmonic vibrations to average over. So soft a mode depends on the functional and the meshes, and needn't mean that the crystal distorts. That phonon's wave vector is (0.5, 0.5, 0), in the reciprocal axes of the printed cell."]}, "run_times": {"this_calculation": ["Our DFT code, r²SCAN single point (7 atoms, 147 k-points): 5 s on 4 vCPUs (AMD EPYC).", "Our DFT code, r²SCAN DFPT permittivity and Born charges with their ground state (7 atoms, 147 k-points, 1,176-point k-mesh for the density and further k-points of its own for the field's response): 36 s on 16 vCPUs (AMD EPYC).", "The learned potential PET-OMAD, relaxation, and quasi-harmonic phonons in supercells (7-atom unit cell): 51 s on 4 vCPUs (Intel Xeon).", "The learned potential PET-MAD, relaxation, and quasi-harmonic phonons in supercells (7-atom unit cell): 66 s on 4 vCPUs (Intel Xeon)."]}}